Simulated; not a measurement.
{"guest": "Sc", "face": "Al₃Sc(111)", "about": "Sc in place of Al, from the face inwards. That bears on whether it gathers at the face of a growing film of Al3Sc, or is buried in it. The face was cut from the crystal with a = 4.09 Å, with Al and Sc outermost.", "method": "Plane-wave PAW DFT in VASP 6.6.1, with its usual datasets at 450 eV. rev-vdW-DF2 made the structures, from the proposals of the learned potential PET-MAD. RPBE, BEEF-vdW and r²SCAN+rVV10 are single points on those, with all lengths scaled to each one's own lattice. The face is an ideal one, in a small cell with no other defect, and energies are electronic unless they say otherwise. The slab is Al54Sc18, 12.0 Å thick with its lowest 24 atoms held, in a cell of 0.87 nm² by 25.3 Å. Its k-mesh is 2×2 shifted for structures and 4×4 shifted for energies, which are extrapolated from a Gaussian smearing of 0.2 eV, and have a dipole correction. The slab's runs have no spin, and each state was tested for a magnet from one start in rev-vdW-DF2. Against rev-vdW-DF2's, lengths are +1.1% in RPBE, +0.1% in BEEF-vdW, -0.3% in r²SCAN+rVV10. The guest is counted from solid Sc, and the atom that it replaces from solid Al, which needn't be in equilibrium with this compound.", "search": "One Al atom was replaced in each of 3 of its planes. At each site, PET-MAD relaxed 32 starts up to 1.5 Å off the site, and DFT the lowest one or two that stayed within 2.4 Å of it and left the other atoms on theirs. Any structure in which whole planes of the film had slid was set aside, even if lower, since these values are for the unfaulted film. The guest may be lower between the atoms, on top of the face, or where a neighbour has filled the site, none of which is sought here, and nor is any barrier.", "known_errors": ["Our check against measurements, mostly quoted ones, had only lone atoms in pure metals, with no halogen and only two on a lattice site. It added the interstitials' zero-point energies. For the deepest H's energy against the enthalpy of solution in the bulk, in 14 cases (H), rev-vdW-DF2 was off by a mean 0.11 eV (24% of their mean size), and by 21% in the changes between them, which met our mark. The first figure is 42% in RPBE, 52% in BEEF-vdW and 23% in r²SCAN+rVV10. For the face's state against the deepest, beside the enthalpy of segregation, in 15 cases (C, S, Si and H), rev-vdW-DF2 was off by a mean 0.29 eV (23% of their mean size), and by 56% in the changes between them, which missed our mark. The first figure is 25% in RPBE, 25% in BEEF-vdW and 30% in r²SCAN+rVV10. Those on a lattice site were off by 0.70 eV (50%) and 0.75 eV (79%), against measurements that we had marked beforehand as weak.", "In random samples, the differences between a case's states and tops moved by a mean 0.01 eV (1% of their mean size) and at most 0.10 eV, in 174 cases, with two more k-points each way in rev-vdW-DF2. Lone atoms' formation energies then moved by a mean 0.01 eV (1% of their mean size) and at most 0.14 eV, in 171 cases. The Bader charges' grid wasn't tested.", "Our DFT code, a second code with its own datasets, differed on the energies between states and tops by a mean 0.02 eV (1% of their mean size) and at most 0.14 eV, in 122 cases, and in r²SCAN+rVV10 by a mean 0.02 eV (1% of their mean size) and at most 0.15 eV, in 122 cases. It didn't repeat the formation energies.", "On lattice sites, a larger slab moved those differences in rev-vdW-DF2 by a mean 0.11 eV (13% of their mean size) and at most 0.53 eV, in 18 cases, and the formation energies by a mean 0.09 eV (5% of their mean size) and at most 0.59 eV, in 20 cases.", "Between the atoms, a larger slab moved those differences in rev-vdW-DF2 by a mean 0.08 eV (4% of their mean size) and at most 0.37 eV, in 9 cases, and the formation energies by a mean 0.05 eV (4% of their mean size) and at most 0.20 eV, in 9 cases.", "With three times the starts, on the same potential, 1 of 119 states and 1 of 15 tops were new or over 0.05 eV lower."], "sites": [{"site_under_the_outermost_atoms_Å": 0.0, "the_guest_lies": "in the site", "formation_energy_eV": {"rev-vdW-DF2": 0.32, "RPBE": 0.29, "BEEF-vdW": 0.27, "r²SCAN+rVV10": 0.26, "range": "0.06 eV, 21% of their mean size", "signs": "agree"}, "energy_over_that_at_4.9_Å_eV": {"rev-vdW-DF2": -0.43, "RPBE": -0.46, "BEEF-vdW": -0.51, "r²SCAN+rVV10": -0.57, "range": "0.14 eV, 28% of their mean size", "signs": "agree"}, "in_rev-vdW-DF2": {"move_off_the_site_Å": 0.24, "height_over_the_clean_face's_outermost_atoms_Å": 0.24, "nearest_neighbours_Å": {"Al": [2.95, 2.95, 2.99, 2.99, 3.17, 3.17], "Sc": [2.97, 2.97, 3.28]}, "bader_charge_e": 0.99, "largest_move_of_a_film_atom_Å": 0.08, "it_and_its_neighbours_Å": "Sc 0.00 0.00 0.24; Al -0.03 2.94 -0.03; Al 2.56 1.44 -0.03; Sc 2.53 -1.47 -0.24; Sc -2.54 1.45 -0.24; Al -2.60 -1.44 -0.07; Al 0.05 -2.98 -0.07; Al 1.64 0.03 -2.47; Al -0.80 1.43 -2.47; Sc -0.84 -1.46 -2.57"}}, {"site_under_the_outermost_atoms_Å": 2.5, "the_guest_lies": "in the site", "formation_energy_eV": {"rev-vdW-DF2": 0.66, "RPBE": 0.66, "BEEF-vdW": 0.68, "r²SCAN+rVV10": 0.71, "range": "0.05 eV, 7% of their mean size", "signs": "agree"}, "energy_over_that_at_4.9_Å_eV": {"rev-vdW-DF2": -0.09, "RPBE": -0.08, "BEEF-vdW": -0.1, "r²SCAN+rVV10": -0.12, "range": "0.04 eV, of values near zero", "signs": "agree"}, "in_rev-vdW-DF2": {"move_off_the_site_Å": 0.12, "height_over_the_clean_face's_outermost_atoms_Å": -2.39, "nearest_neighbours_Å": {"Al": [2.88, 2.88, 2.95, 2.95, 2.95, 2.95, 3.01, 3.01], "Sc": [2.95, 2.97, 2.97, 3.07]}, "bader_charge_e": 1.03, "largest_move_of_a_film_atom_Å": 0.21, "it_and_its_neighbours_Å": "Sc 0.00 0.00 -2.39; Al 0.03 -2.87 -2.55; Al -2.50 -1.41 -2.55; Sc 0.89 1.55 -0.05; Al 0.89 -1.43 0.03; Al -1.68 0.06 0.03; Al 2.56 1.48 -2.46; Al 0.00 2.95 -2.46; Sc -2.54 1.52 -2.58; Sc 2.58 -1.44 -2.57; Al -0.81 1.47 -4.90; Al 1.68 0.03 -4.90; Sc -0.83 -1.45 -4.97"}}, {"site_under_the_outermost_atoms_Å": 4.9, "the_guest_lies": "in the site", "formation_energy_eV": {"rev-vdW-DF2": 0.75, "RPBE": 0.75, "BEEF-vdW": 0.78, "r²SCAN+rVV10": 0.83, "range": "0.08 eV, 10% of their mean size", "signs": "agree"}, "in_rev-vdW-DF2": {"move_off_the_site_Å": 0.07, "height_over_the_clean_face's_outermost_atoms_Å": -4.85, "nearest_neighbours_Å": {"Al": [2.91, 2.91, 2.91, 2.91, 2.94, 2.94, 2.95, 2.95], "Sc": [2.97, 2.97, 3.0, 3.02]}, "bader_charge_e": 1.04, "largest_move_of_a_film_atom_Å": 0.19, "it_and_its_neighbours_Å": "Sc 0.00 0.00 -4.85; Al 2.52 1.46 -4.88; Al 0.00 2.91 -4.88; Al -2.53 -1.44 -4.93; Al 0.02 -2.91 -4.93; Al -1.69 0.07 -2.45; Al 0.91 -1.43 -2.45; Al 1.67 0.00 -7.28; Al -0.83 1.44 -7.28; Sc -2.57 1.49 -4.90; Sc 2.58 -1.48 -4.90; Sc 0.88 1.51 -2.42; Sc -0.86 -1.48 -7.34"}}], "run_times": ["rev-vdW-DF2 single points on a crystal at several volumes in VASP, 3 runs (1 to 4 atoms): 364 to 442 s each on 16 vCPUs (AMD EPYC).", "RPBE single points on a crystal at several volumes in VASP, 3 runs (1 to 4 atoms): 19 to 56 s each on 16 vCPUs (AMD EPYC).", "BEEF-vdW single points on a crystal at several volumes in VASP, 3 runs (1 to 4 atoms): 347 to 589 s each on 16 vCPUs (AMD EPYC).", "r²SCAN+rVV10 single points on a crystal at several volumes in VASP, 3 runs (1 to 4 atoms): 100 to 231 s each on 16 vCPUs (AMD EPYC).", "a search with the learned potential PET-MAD, 4 runs (72 atoms): 64 to 86 s each on 16 vCPUs (AMD EPYC).", "rev-vdW-DF2 relaxation of a slab in VASP, with the learned potential PET-MAD choosing the steps, 5 runs (72 atoms): 397 to 460 s each on 16 vCPUs (AMD EPYC).", "rev-vdW-DF2 single point on a slab in VASP, with Bader's charges by critic2, 4 runs (72 atoms): 392 to 658 s each on 16 vCPUs (AMD EPYC).", "RPBE, BEEF-vdW and r²SCAN+rVV10 single points on a slab in VASP, 4 runs (72 atoms): 2,461 to 4,640 s each on 16 vCPUs (AMD EPYC, Intel Xeon).", "rev-vdW-DF2 test for spin in VASP, 4 runs (72 atoms): 769 to 1,540 s each on 16 vCPUs (AMD EPYC, Intel Xeon)."]}